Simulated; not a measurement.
{"formula": "Pd2Au6Al", "space_group": "C2/m", "property": "relaxed structure and formation energy", "method": {"name": "r²SCAN", "program": "dft", "known_error": "On alloys and other crystals with few anions or none in our tests, it missed measured formation enthalpies by 0.05 eV per atom and volumes by 1.5% on average. Its competing phases and elements may have used any of our builds. Put on one zero, their energies agreed within 0.13 meV per atom in nine of ten, but about one magnetic run in fifty ended in another state."}, "notes": ["A learned potential took the relaxation's first steps, and DFT finished it. No distortion of lower symmetry was looked for, except any that an order of spins or orbitals brings, so the crystal may be unstable against one.", "The values with spin–orbit coupling rest on a further run, with no atom moved. All the others leave it out.", "The hull is built from a list of measured and predicted phases of these elements, in the same method. Most of those were relaxed by a learned potential and then loosely by DFT, which in a few left the potential's cell as it was.", "In our tests the cohesive energies of 22 transition metals missed by 0.4 eV per atom on average, and a compound carries its elements' errors in proportion.", "The states at the Fermi level are averaged over about 0.1 eV.", "A label such as Au1 counts that element's sites, in the structure's order.", "The formation energy is relative to fcc Pd (ferromagnetic in r²SCAN, unlike the real metal; the moments lower that metal by about 10 meV per Pd atom), fcc Au and fcc Al.", "Our list of phases has no other structure of this formula, so none was compared."], "values": {"formation_energy_eV_per_atom": -0.234, "energy_above_hull_meV_per_atom": 49, "cohesive_energy_eV_per_atom": 3.83, "band_gap_eV": 0.0, "states_at_fermi_level_per_eV_per_atom": 0.31, "unenhanced_sommerfeld_coefficient_mJ_per_K2_per_mol_of_atoms": 0.72, "density_g_per_cm3": 15.86, "volume_Å3_per_atom": 16.54, "magnetic_order": "none", "formation_energy_with_spin_orbit_eV_per_atom": -0.235, "band_gap_with_spin_orbit_eV": 0.0, "states_at_fermi_level_with_spin_orbit_per_eV_per_atom": 0.31, "dimensions_of_bonding": 3, "is_polar": false, "nearest_neighbours_Å": {"Pd–Al": 2.51, "Au–Al": 2.7, "Pd–Au": 2.8}, "neighbours": {"Pd": "2 Al at 2.51 Å (72° apart), 8 Au at 2.80 to 3.18 Å and 2 Pd at 2.96 Å", "Au1": "4 Pd (2 at 2.80 and 2 at 2.86 Å) and 8 Au at 2.86 to 3.22 Å", "Au2": "2 Pd at 2.86 Å and 10 Au at 2.86 to 3.00 Å [cuboctahedron]", "Au3": "2 Al at 2.70 Å, 2 Pd at 2.89 and 3.18 Å and 9 Au at 2.90 to 3.03 Å", "Al": "4 Pd at 2.51 Å, 4 Au at 2.70 Å and 2 Al at 2.96 Å"}, "lowest_mixture_of_other_formulas": [{"formula": "Pd2Au2Al", "space_group": "I4/mmm", "share_of_atoms": 0.556, "formation_energy_eV_per_atom": -0.509, "structure_is_from": "Alexandria"}, {"formula": "Au", "share_of_atoms": 0.444}], "energy_above_that_mixture_meV_per_atom": 49}, "structure": {"cell": {"a": 14.281, "b": 2.955, "c": 7.159, "beta": 99.77}, "sites": [["Pd", "4i", 0.4523, 0, 0.7164], ["Au", "4i", 0.1049, 0, 0.6257], ["Au", "4i", 0.2211, 0, 0.3239], ["Au", "4i", 0.3437, 0, 0.0222], ["Al", "2a", 0, 0, 0]], "relaxed_in": "r²SCAN", "before_relaxation": {"source": "a calculated one from the Alexandria database", "space_group": "C2/m", "cell": {"a": 14.031, "b": 3.138, "c": 7.151, "beta": 103.01}, "sites": [["Pd", "4i", 0.4529, 0, 0.7182], ["Au", "4i", 0.1041, 0, 0.6262], ["Au", "4i", 0.2213, 0, 0.3249], ["Au", "4i", 0.344, 0, 0.023], ["Al", "2a", 0, 0, 0]]}}, "notes_on_the_results": {"notes": ["No lower state came from starting with parallel spins."]}, "run_times": {"relaxation_and_ground_state": ["The learned potential PET-MAD, first guess at the structure, which DFT may not use (9 atoms): 14 s on 4 vCPUs (Intel Xeon).", "r²SCAN single point, 2 runs (9 atoms): 15 s (80 k-points, spin-polarised) and 16 s (240 k-points, light settings) on 4 vCPUs (AMD EPYC).", "r²SCAN single point, 3 runs (9 atoms): from 9 s (240 k-points, spin-polarised, light settings) to 12 s (648 k-points) on 16 vCPUs (AMD EPYC), summing to 30 s.", "r²SCAN relaxation, 2 runs (9 atoms): 18 s (320 k-points, 8 steps) and 27 s (648 k-points, 6 steps) on 16 vCPUs (AMD EPYC).", "r²SCAN single point with band energies (9 atoms, 360 k-points, bands at 414 k-points): 14 s on 16 vCPUs (AMD EPYC).", "r²SCAN single point with density of states (9 atoms, 160 k-points, 1,280-point k-mesh for the density of states): 11 s on 16 vCPUs (AMD EPYC).", "r²SCAN+SOC single point with density of states (9 atoms, 160 k-points, 1,280-point k-mesh for the density of states): 47 s on 16 vCPUs (AMD EPYC).", "Together these used 42 vCPU-minutes."]}}